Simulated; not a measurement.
{"formula": "Nb6Mo2Ga", "space_group": "P-3m1", "property": "electric field gradients and quadrupole couplings", "method": {"name": "r²SCAN", "program": "dft", "known_error": "In our tests on 74 crystals, 83 quadrupole couplings of various elements lay typically 10% from the measured ones, and within 25% four times in five, though small ones can be far off."}, "notes": ["The gradients are for atoms at rest. Vzz is the tensor's principal value of largest size. A coupling is the size of eQVzz/h, for the isotope's tabulated quadrupole moment Q (Stone, IAEA, INDC(NDS)-0833, 2021). A site's number counts its element's sites in the structure's order."], "caution": "Some of these results are doubtful; see the notes after them.", "structure": {"cell": {"a": 4.565, "c": 8.526}, "sites": [["Nb", "2c", 0, 0, 0.3253], ["Nb", "2d", "1/3", "2/3", 0.1154], ["Nb", "2d", "1/3", "2/3", 0.4496], ["Mo", "2d", "1/3", "2/3", 0.7882], ["Ga", "1a", 0, 0, 0]], "relaxed_in": "r²SCAN", "starting_structure": "a calculated one from the Alexandria database"}, "values": {"sites": {"Nb1": {"Vzz_1e21_V_per_m2": -0.55, "asymmetry": 0.0, "isotope": "93Nb", "quadrupole_coupling_size_MHz": 4.25, "highest_NQR_line_MHz": 0.709}, "Nb2": {"Vzz_1e21_V_per_m2": 1.04, "asymmetry": 0.0, "isotope": "93Nb", "quadrupole_coupling_size_MHz": 8.01, "highest_NQR_line_MHz": 1.33}, "Nb3": {"Vzz_1e21_V_per_m2": -1.6, "asymmetry": 0.0, "isotope": "93Nb", "quadrupole_coupling_size_MHz": 12.4, "highest_NQR_line_MHz": 2.07}, "Mo": {"Vzz_1e21_V_per_m2": 0.27, "asymmetry": 0.0, "isotope": "95Mo", "quadrupole_coupling_size_MHz": 0.142, "highest_NQR_line_MHz": 0.043}, "Ga": {"Vzz_1e21_V_per_m2": -1.5, "asymmetry": 0.0, "Vzz_axis": "along c (towards a neighbouring Nb)", "isotope": "69Ga", "quadrupole_coupling_size_MHz": 6.22, "highest_NQR_line_MHz": 3.11}}}, "ground_state": {"method": "r²SCAN", "program": "dft", "energy_above_hull_meV_per_atom": 61, "magnetic_order": "none"}, "notes_on_the_results": {"notes": ["By Löwdin's projections, Ga's p orbital along the axis of Vzz holds 0.87 electrons, and the two across it 0.84 each on average. These counts move charge from anions to cations, so they compare only between sites with like neighbours, and to about 0.03 electron. In our tests an imbalance of under 0.2 electron followed the gradient poorly.", "At Nb1, Nb2, Nb3 and Mo, a coarser mesh of k-points may change the gradient by up to a quarter, or by 0.04 × 10²¹ V/m² where it is small."]}, "run_times": {"this_property": ["r²SCAN single point with electric field gradients, 2 runs (9 atoms): 11 s (1,536 k-points) and 17 s (3,087 k-points) on 16 vCPUs (AMD EPYC).", "r²SCAN single point (9 atoms, 726 k-points): 24 s on 4 vCPUs (AMD EPYC).", "Together these used 9.1 vCPU-minutes."]}}